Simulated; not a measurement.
{"formula": "Ca2Pd4Ga3Al", "space_group": "P-4m2", "property": "electric field gradients and quadrupole couplings", "method": {"name": "r²SCAN", "program": "our DFT code", "known_error": "In our tests on 74 crystals, 83 quadrupole couplings of various elements lay typically 10% from the measured ones, and within 25% four times in five, though small ones can be far off."}, "notes": ["The gradients are for atoms at rest. Vzz is the tensor's principal value of largest size. A coupling is the size of eQVzz/h, for the isotope's tabulated quadrupole moment Q (Stone, IAEA, INDC(NDS)-0833, 2021). A site's number counts its element's sites in the structure's order."], "caution": "Some of these results are doubtful; see the notes after them.", "values": {"sites": {"Ca": {"Vzz_1e21_V_per_m2": 0.97, "asymmetry": 0.3, "isotope": "43Ca", "quadrupole_coupling_size_MHz": 0.961, "highest_NQR_line_MHz": 0.204}, "Pd1": {"Vzz_1e21_V_per_m2": 3.25, "asymmetry": 0.0, "isotope": "105Pd", "quadrupole_coupling_size_MHz": 51.8, "highest_NQR_line_MHz": 15.5}, "Pd2": {"Vzz_1e21_V_per_m2": 3.08, "asymmetry": 0.0, "isotope": "105Pd", "quadrupole_coupling_size_MHz": 49.1, "highest_NQR_line_MHz": 14.7}, "Pd3": {"Vzz_1e21_V_per_m2": -3.3, "asymmetry": 0.63, "isotope": "105Pd", "quadrupole_coupling_size_MHz": 52.6, "highest_NQR_line_MHz": 14.8}, "Ga1": {"Vzz_1e21_V_per_m2": -2.95, "asymmetry": 0.0, "isotope": "69Ga", "quadrupole_coupling_size_MHz": 12.2, "highest_NQR_line_MHz": 6.1}, "Ga2": {"Vzz_1e21_V_per_m2": -5.05, "asymmetry": 0.03, "isotope": "69Ga", "quadrupole_coupling_size_MHz": 20.9, "highest_NQR_line_MHz": 10.4}, "Al": {"Vzz_1e21_V_per_m2": -1.41, "asymmetry": 0.0, "Vzz_axis": "along c", "isotope": "27Al", "quadrupole_coupling_size_MHz": 4.99, "highest_NQR_line_MHz": 1.5}}}, "structure": {"cell": {"a": 4.137, "c": 10.881}, "sites": [["Ca", "2g", 0, 0.5, 0.2508], ["Pd", "1a", 0, 0, 0], ["Pd", "1b", 0.5, 0.5, 0], ["Pd", "2g", 0, 0.5, 0.6365], ["Ga", "1c", 0.5, 0.5, 0.5], ["Ga", "2g", 0, 0.5, 0.8683], ["Al", "1d", 0, 0, 0.5]], "relaxed_in": "r²SCAN", "starting_structure": "a calculated one from the Alexandria database"}, "ground_state": {"method": "r²SCAN", "program": "our DFT code", "energy_above_hull_meV_per_atom": 25, "magnetic_order": "none"}, "notes_on_the_results": {"notes": ["By Löwdin's projections, Al's p orbital along the axis of Vzz holds 0.84 electrons, and the two across it 0.66 each on average. These counts move charge from anions to cations, so they compare only between sites with like neighbours, and to about 0.03 electron. In our tests an imbalance of under 0.2 electron followed the gradient poorly.", "The gradient at Pd1, Pd2 and Pd3 is what is left of large parts that cancel. In our repeats of gradients over 0.3 × 10²¹ V/m² that passed our other checks, our DFT code's and VASP's sizes differed by over a quarter at 3 of 36 sites of Pd and 12 of 55 of Pt.", "At Ca, Pd1, Pd2, Pd3, Ga1 and Ga2, a coarser mesh of k-points may change the gradient by up to a quarter, or by 0.04 × 10²¹ V/m² where it is small."]}, "run_times": {"this_property": ["Our DFT code, r²SCAN single point with electric field gradients (10 atoms, 2,250 k-points): 29 s on 16 vCPUs (AMD EPYC).", "Our DFT code, r²SCAN single point with electric field gradients (10 atoms, 968 k-points): 45 s on 4 vCPUs (AMD EPYC).", "Our DFT code, r²SCAN single point (10 atoms, 486 k-points): 43 s on 4 vCPUs (AMD EPYC).", "Together these used 14 vCPU-minutes."]}}